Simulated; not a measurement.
{"formula": "Li2MnTi2S6", "space_group": "C2/m", "property": "band gap", "method": {"name": "HSE06, without phonons or spin–orbit coupling", "program": "dft", "known_error": "In our tests on 44 magnetic insulators of 3d metals, HSE06 missed the measured gap, mostly an edge of absorption, by 0.7 eV on average, and was usually too wide."}, "notes": ["The least direct gap is taken within one spin.", "HSE06 can hold up moments and open a false gap in a compound that is really a metal, as many with one d electron or a mixed valence are.", "Coordinates of k are in the reciprocal axes of the conventional cell.", "The remaining notes are on the crystal's structure and ground state.", "r²SCAN can choose the wrong magnetic order, or give one to a crystal that really has none."], "caution": "The crystal's structure or ground state is in some doubt; see the notes after the results.", "values": {"band_gap_eV": 0.94, "gap_type": "between opposite spins", "valence_top_at": "zone-boundary point k = (0, 1, 0)", "conduction_bottom_at": "zone-boundary point k = (0, 1, 0)", "least_direct_gap_eV": 1.08, "least_direct_gap_at": "zone-boundary point k = (0, 1, 0)"}, "structure": {"cell": {"a": 6.075, "b": 10.685, "c": 6.39, "beta": 108.38}, "sites": [["Li", "4g", 0, 0.1639, 0], ["Mn", "2c", 0, 0, 0.5], ["Ti", "4h", 0, 0.3337, 0.5], ["S", "4i", 0.2659, 0, 0.2712], ["S", "8j", 0.2471, 0.1746, 0.7297]], "relaxed_in": "r²SCAN", "starting_structure": "a calculated one from the Alexandria database"}, "ground_state": {"method": "r²SCAN", "program": "dft", "energy_above_hull_meV_per_atom": 12, "band_gap_eV": 0.23, "magnetic_order": "ferromagnetic"}, "notes_on_the_results": {"notes": ["The valence top is in the majority spin, and the conduction bottom in the other.", "The remaining notes are on the crystal's structure and ground state.", "Calculated moments can open a gap as narrow as this crystal's in one that is really a metal, as r²SCAN's do in TaSe₂, though a real gap may also be wider."]}, "run_times": {"this_property": ["HSE06 single point with band energies (11 atoms, 36 k-points, bands at 6 k-points, spin-polarised): 33 s on 16 vCPUs (Intel Xeon).", "PBEsol+U single point (11 atoms, 18 k-points, spin-polarised): 10 s on 4 vCPUs (Intel Xeon).", "HSE06 single point (11 atoms, 36 k-points, spin-polarised): 25 s on 16 vCPUs (Intel Xeon).", "Together these used 16 vCPU-minutes."]}}